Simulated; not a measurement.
{"step": "TiF4* + SiH3* → TiF3* + SiH3F*", "face": "Ti₅Si₃(0001)", "about": "Part of a network of reactions for the thermal atomic layer deposition of Ti5Si3 on itself. The slab was cut from the crystal at rev-vdW-DF2's lattice (a = 7.444, c = 5.105 Å), and is 7.7 Å thick, with its lowest 53% of atoms held and Si and Ti outermost. In rev-vdW-DF2 it had the lowest surface energy of 13 endings of 3 low-index faces that aren't polar, each in its smallest cell, at chemical potentials midway between those of the film's equilibria with its two neighbouring solids. It's a magnet in rev-vdW-DF2, with up to 0.3 μB on an atom, and the learned potentials that proposed its structures take no spin. In rev-vdW-DF2's tests of this slab with Cl, CO and an adatom, a finer k-mesh than the energies' moved an energy of adsorption by up to 0.005 eV (0.2%), and more held layers by 0.08 eV (3.8%), where the percentages are of those energies' mean size. The moments lie in the slab's held underside, and the calculated crystal has none. They vary by a few μB a cell with the method and the k-mesh, at little cost in energy. r²SCAN+rVV10 would make the clean slab a stronger magnet, and 10 meV an atom lower than without spin, but that state isn't used.", "method": "Plane-wave PAW DFT in our DFT code. rev-vdW-DF2 made the structures and vibrations, from starts that learned potentials proposed, and r²SCAN+rVV10, optB88-vdW and RPBE are single points on those structures. optB88-vdW is close kin to rev-vdW-DF2, so their agreement shows little, and RPBE has no dispersion, so it binds large fragments too weakly. A star marks what is adsorbed. Each fragment is alone in its cell on a clean face, where a film that grows is crowded and rough. Energies are electronic, with no zero-point energy unless they say so. The slab is Ti54Si36, with its lowest 48 atoms held, in a cell of 1.44 nm² by 25 Å, with a dipole correction. Its k-mesh is 2×2 shifted for structures and 3×3 shifted for energies, which are extrapolated from a Gaussian smearing of 0.2 eV. Each energy had a search for lower electronic states. rev-vdW-DF2's also tested for a magnet, and the other methods have spin only where it found one. Wavenumbers are with the slab held still, so by the reduced mass the stretch of a bond to one of its atoms is too low, by up to about half where that atom is much the lighter. Reactants and products are each at their lowest found, and apart, from runs that aren't among those timed here. For a metal complex that any cycle doses, a whole silane, H2, O2, O3 and N2O, that is only among the forms in which it lands from the gas. Atoms count as bonded within 1.22 times the sum of their covalent radii plus 0.1 Å, and hollows of different stacking aren't told apart.", "search": "The learned potential PET-MAD began 18 scans and 40 guesses with the bonds half made, and refined the lowest, which it also tried at 24 other places. Another learned potential climbed from 32 copies of the lowest tops. DFT tried 1 of the lowest paths, and a lower one may exist. Moves between sites and conformers are taken to be faster than the step. One calculator jumped between all these structures, which is the likely cause of any warning on its trajectory's energy.", "known_errors": ["Against 15 barriers of small molecules on Ru, Rh, Ir and NiAl, derived from measurements (three are those of functionals that match molecular beams, one of them RPBE), the mean absolute error was 0.41 eV (46% of the mean size) in rev-vdW-DF2, 0.50 (55%) in r²SCAN+rVV10, 0.35 (39%) in optB88-vdW and 0.16 (18%) in RPBE. On average rev-vdW-DF2 put the 7 from the gas 0.56 eV (77%) too low, the 5 splittings on the surface 0.29 eV (31%) too low and the 3 recombinations 0.28 eV (22%) too high. In rev-vdW-DF2, 29 differences between them of over 0.2 eV (0.87 on average) were 58% off, and 86% had the right sign. So rev-vdW-DF2 missed our pass mark (0.2 eV and 25%, with differences under 50% off and 85% right in sign). RPBE met it. Trends between faces are barely tested. No measured case had a halogen, a precursor or a large ligand, or was on Mo or a silicide.", "In all 26 whole reactions that were checked against tabulated enthalpies (of metal halides, carbonyls and RuO₄), all four methods put the way from the gaseous precursor to the film too far uphill, by a mean 1.6 to 1.9 eV a molecule (47% to 57% of the mean size). Their spread doesn't show this error, and how it's shared among the steps is unknown.", "A random 162 steps were searched again on PET-MAD alone, about three times as hard and from another seed. In rev-vdW-DF2 its top was over 0.1 eV lower (about 14% of a typical barrier) in 24, and that much higher in 11. Only 10 of the lower ones were converged saddles that lead to the products, and those were at most 0.5 eV lower.", "As a test of the program alone, VASP made r²SCAN+rVV10 single points on the same structures for 1099 steps of smaller fragments without spin. Its barriers differed from our DFT code's by a mean 0.004 eV (0.6% of their mean size), and by at most 0.03."], "outcome": "On the lowest proposed path DFT couldn't converge this step's saddle, so the barrier is only an estimate, which may be too high or too low. The top is no stationary point: DFT relaxed it with its reacting coordinates held where PET-MAD's path was highest, and with springs on any other bond within the adsorbate that was about to part. ", "reaction_energy_eV": {"rev-vdW-DF2": -0.19, "r²SCAN+rVV10": -0.23, "optB88-vdW": -0.08, "RPBE": -0.32, "range": "0.24 eV, 117% of their mean size (0.15 eV without RPBE)", "signs": "agree"}, "in_rev-vdW-DF2": {"apart": {"TiF4*": "Ti to 1 Si and 2 Ti; F to 3 Ti; F to 1 Ti (×2)", "SiH3*": "Si to 3 Ti; H to 1 Ti (×2)", "TiF3*": "Ti to 3 Si and 4 Ti; F to 1 Ti (×3)", "SiH3F*": "Si to 3 Ti; H to 1 Ti (×3)"}, "at_the_top": {"bonds_to_the_slab_Å": {"Ti1–Si(s)": [2.71, 3.01, 3.01], "Ti1–Ti(s)": [2.78, 3.02, 3.04], "F2–Ti(s)": [2.01], "F3–Ti(s)": [2.0], "F4–Ti(s)": [1.9], "Si6–Ti(s)": [2.53, 2.54, 2.75], "H7–Ti(s)": [1.85], "H8–Ti(s)": [1.86]}, "own_bonds_Å": {"Ti1–F2": 1.97, "Ti1–F3": 1.97, "Ti1–F5": 1.79, "F4–Si6": 2.13, "Si6–H7": 1.67, "Si6–H8": 1.65, "Si6–H9": 1.49}, "bader_charge_e": -1.42, "bader_charges_e": {"Ti1": 1.75, "F2": -0.72, "F3": -0.72, "F4": -0.73, "F5": -0.61, "Si6": 1.45, "H7": -0.61, "H8": -0.61, "H9": -0.61}, "work_function_eV": {"clean": 4.54, "with_it": 5.02}, "d_band_centre_of_the_bonded_atoms_when_clean_eV": 0.99, "moment_of_the_cell_μB": {"clean": 2.07, "with_it": 1.06}, "largest_move_of_a_slab_atom_Å": 0.28, "wavenumbers_cm-1": "176i 72 91 115 136 140 162 170 174 185 201 314 333 333 397 421 453 456 461 669 675 743 1291 1349 1402 1417 2179", "structure_Å": "Ti1 0.00 0.00 1.57; F2 0.06 -1.93 1.92; F3 1.46 1.27 1.93; F4 -3.22 1.23 1.95; F5 -0.96 0.41 3.02; Si6 -4.95 0.01 1.75; H7 -4.75 -1.64 1.69; H8 -6.24 1.04 1.68; H9 -4.92 0.03 3.23; Ti(s) -0.35 0.16 -1.19; Ti(s) 1.81 1.92 0.07; Ti(s) 0.18 -2.60 0.03; Si(s) 1.87 -0.71 -0.27; Si(s) -2.15 -1.27 -0.11; Si(s) -0.68 2.44 -0.06; Ti(s) -3.08 1.11 0.06; Ti(s) -4.65 -1.63 -0.16; Ti(s) -6.22 1.06 -0.18"}}, "doubts": ["Some of these results are doubtful; see the notes after them."], "notes_on_the_results": {"doubts": ["TiF4* has no spin in r²SCAN+rVV10, which would make the slab a stronger magnet. Its energy includes rev-vdW-DF2's change with spin less the clean slab's, of -0.03 eV.", "TiF4* had the program's warning on its electronic state: unconfirmed state.", "SiH3* has no spin in r²SCAN+rVV10, which would make the slab a stronger magnet. Its energy includes rev-vdW-DF2's change with spin less the clean slab's, of -0.02 eV.", "SiH3* had the program's warning on its electronic state: unconfirmed state.", "TiF3* has no spin in r²SCAN+rVV10, which would make the slab a stronger magnet. Its energy includes rev-vdW-DF2's change with spin less the clean slab's, of -0.01 eV.", "TiF3* had the program's warning on its electronic state: unconfirmed state.", "SiH3F* has no spin in r²SCAN+rVV10, which would make the slab a stronger magnet. Its energy includes rev-vdW-DF2's change with spin less the clean slab's, of -0.02 eV.", "SiH3F* had the program's warning on its electronic state: unconfirmed state.", "The top has no spin in r²SCAN+rVV10, which would make the slab a stronger magnet. Its energy includes rev-vdW-DF2's change with spin less the clean slab's, of -0.04 eV.", "The top had the program's warning on its electronic state: changed order, unconfirmed state."]}, "run_times": ["a search for a fragment's poses with the learned potential PET-MAD (95 atoms): 991 s on 16 vCPUs (AMD EPYC).", "a search for a step's saddles with the learned potential PET-MAD (99 atoms): 2,170 s on 16 vCPUs (AMD EPYC).", "rev-vdW-DF2 search for a saddle and its ends in our DFT code, with the learned potential PET-MAD choosing the steps, 2 runs (99 atoms): 1,909 to 12,413 s each on 16 vCPUs (Intel Xeon).", "rev-vdW-DF2 relaxation of a slab in our DFT code (90 atoms): 360 s on 16 vCPUs (AMD EPYC).", "rev-vdW-DF2 single point on a slab in our DFT code, with a search for lower electronic states, 5 runs (90 to 99 atoms): 38 to 9,352 s each on 16 vCPUs (AMD EPYC, Intel Xeon).", "r²SCAN+rVV10 single point on a slab in our DFT code, with a search for lower electronic states, 2 runs (90 to 99 atoms): 334 to 465 s each on 16 vCPUs (Intel Xeon).", "optB88-vdW single point on a slab in our DFT code, with a search for lower electronic states, 2 runs (90 to 99 atoms): 889 to 978 s each on 16 vCPUs (AMD EPYC).", "RPBE single point on a slab in our DFT code, with a search for lower electronic states, 2 runs (90 to 99 atoms): 1,099 to 1,175 s each on 16 vCPUs (AMD EPYC).", "searches for saddles and their ends with a learned potential, and not DFT (99 atoms): 34 s on one shared H100.", "rev-vdW-DF2 force constants of an adsorbate by finite differences in our DFT code, 2 runs (99 atoms): 1,159 to 1,329 s each on 16 vCPUs (AMD EPYC, Intel Xeon)."]}